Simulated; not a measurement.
{"formula": "K2Co(SeO4)2·6H2O", "space_group": "P2_1/c", "property": "band gap and magnetic moments under pressure", "method": {"name": "r²SCAN+U (U = 2.3 eV on Co), from cells of slightly less and more volume with the shape and atoms relaxed, at 0 K", "program": "dft", "known_error": "In our tests of r²SCAN on nine mostly stiff crystals without moments, the gap's dE/d ln V was on average 1.0 eV from the measured one and its dE/dP 7 meV per GPa, though a soft crystal's error per GPa can be many times that, and those tests say nothing of a magnet's slopes."}, "notes": ["The remaining notes are on the crystal's structure and ground state.", "In our tests on oxides, the gap in r²SCAN with a U missed measured ones by 0.5 eV on average, and was about as often too wide as too narrow.", "r²SCAN+U can choose the wrong magnetic order, or give one to a crystal that really has none."], "caution": "The crystal's structure or ground state is in some doubt; see the notes after the results.", "structure": {"cell": {"a": 6.29, "b": 12.26, "c": 9.173, "beta": 103.74}, "sites": [["K", "4e", 0.3378, 0.1636, 0.6373], ["Co", "2a", 0, 0, 0], ["H", "4e", 0.0047, 0.1891, 0.8578], ["H", "4e", 0.0742, 0.5995, 0.7648], ["H", "4e", 0.0996, 0.1195, 0.2542], ["H", "4e", 0.3186, 0.0813, 0.2148], ["H", "4e", 0.3342, 0.5571, 0.3952], ["H", "4e", 0.3383, 0.6387, 0.529], ["Se", "4e", 0.2785, 0.6336, 0.0856], ["O", "4e", 0.0355, 0.1144, 0.8297], ["O", "4e", 0.0346, 0.6736, 0.1034], ["O", "4e", 0.1699, 0.1082, 0.171], ["O", "4e", 0.2582, 0.5696, 0.9258], ["O", "4e", 0.2933, 0.565, 0.4917], ["O", "4e", 0.3916, 0.5508, 0.2241], ["O", "4e", 0.4419, 0.7399, 0.0932]], "relaxed_in": "r²SCAN+U (U = 2.3 eV on Co)", "starting_structure": "a calculated one from the Materials Project"}, "values": {"gap_slope_with_pressure_meV_per_GPa": -56.4, "gap_slope_with_log_volume_eV": 1.49, "least_direct_gap_slope_with_log_volume_eV": 1.63, "log_moment_slope_with_log_volume": -0.01, "hydrostatic_bulk_modulus_GPa": 26.5}, "ground_state": {"method": "r²SCAN+U", "program": "dft", "energy_above_hull_meV_per_atom": 0, "band_gap_eV": 3.75, "magnetic_order": "ferromagnetic", "kind_of_order_is_decided_in_this_method": false}, "notes_on_the_results": {"notes": ["With 2% less and more volume (steps of 0.02 in ln V), and the shape and atoms relaxed, in the same magnetic order, the pressure changes by +0.56 and −0.50 GPa, which is a bulk modulus of 26.5 GPa. Each 1% of volume changes a by 0.37%, b by 0.35% and c by 0.26%, and the angles too.", "The r²SCAN+U gap changes by −29 meV when squeezed and by +31 meV when stretched, so dE/d ln V is 1.49 eV and dE/dP is −56.4 meV per GPa.", "The least direct gap changes by −32 meV when squeezed and by +33 meV when stretched, so its dE/d ln V is 1.63 eV and its dE/dP is −61.5 meV per GPa.", "The integral of the spin density's size, which is 0.10 μB per atom, changes by +0.01% when squeezed and by −0.01% when stretched, so d ln m/d ln V is −0.01. The net moment doesn't change.", "The remaining notes are on the crystal's structure and ground state.", "The magnetic order is undecided, since the lowest states are too close to rank with confidence."]}, "run_times": {"this_property": ["r²SCAN+U relaxation in a fixed cell, 9 runs (62 atoms, 63 k-points, spin-polarised): from 70 s (2 steps) to 7.4 min (6 steps) on 16 vCPUs, summing to 36 min.", "r²SCAN+U single point with band energies, 3 runs (62 atoms, 63 k-points, spin-polarised): from 1.8 min (bands at 41 k-points) to 2.2 min (bands at 40 k-points) on 16 vCPUs (Intel Xeon), summing to 5.9 min.", "Together these used 11 vCPU-hours."]}}